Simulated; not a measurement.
{"material": "ZrSi₂ on Ga₂AsSb(001)", "family": "semiconductors under one contact", "design": {"semiconductor": "Ga2AsSb", "face": "(001)", "contact": "ZrSi2"}, "name": "ZrSi₂ on Ga₂AsSb(001)", "semiconductor": "Ga2AsSb", "semiconductor_face": "(001)", "contact": "ZrSi2", "contact_structure": "C49", "contact_space_group": "Cmcm", "spin": "none, so any magnetic order is left out", "terminating_element": null, "segregated_element": null, "method": "Periodic cells of alternating semiconductor and contact, each with two interfaces and its own orientation of the contact, which takes the strain. The learned potential PET-MAD chose each cell's endings and arrangement. Our DFT code then relaxed all but the semiconductor's middle in r²SCAN (PAW, 480 eV). A barrier joins r²SCAN's Fermi level to the bulk's HSE06 band edges through the electrostatic potential in that middle, with spin–orbit coupling in the valence edge. It and the interface energy are means of the cell's two interfaces. The interface energy is against the bulk semiconductor and the strained contact, whose strain energy is the learned potential's, at the chemical potentials given, which are in the middle of any range that is left free, and against the pure element for any added atoms. That with no reservoir has each cell at the potentials that favour it least, of those that the two crystals allow with the difference between the two mixed elements held as given. A relaxation has settled once its forces are under 0.12 eV/Å and the next step promises under 0.03 eV, or once they are under 0.35 eV/Å and two steps have gained under 0.03 eV.", "check_against_measurements": {"summary": "The calculated electron barriers were compared with 84 published values, for cleanly laid metals and a few silicides on 16 semiconductors, and their difference between two semiconductors under one contact was 0.42 eV off (root mean square), or 0.38 eV without two partly finished cases. Diamond, SiC, GaN and ZnO were then set aside, as their barriers had been 0.6 to 1.2 eV off in separate checks of changing the contact, and on the other eleven it was 0.30 eV off, against 0.58 eV for predicting none, with barriers that were 0.16 eV too low on average, and nearly 0.4 eV on ZnS, ZnTe and CdTe. The difference between two contacts on one III–V crystal was worse than predicting none, and so was that between two nitrides or other such compounds on Si or Ge. On Ge, counting a later comparison, six of the seven contacts that were calculated under 0.35 eV measure 0.49 to 0.60. The ordered alloys, InAs, GaSb, AlSb, AlP, BP, BAs, BeTe, CdSe, the polar faces of CdS, compound contacts on any of these but Si and Ge, hole barriers, interface energies and the effect of changing the face are unchecked.", "properties": {"electron barrier": {"bar": "missed, with an error in a change of 0.42 eV, against a bar of 0.40 and 1.50 for predicting no change, once two partly finished cases are counted", "least_change_taken_as_resolved": "0.45 eV"}}, "failed": {"a barrier's change between two contacts on one III–V crystal": "an error in a change of 0.22 eV, against a bar of 0.40 and 0.17 for predicting no change", "a barrier's change between two nitrides or other such compounds on Si or Ge": "an error in a change of 0.36 eV, against a bar of 0.40 and 0.26 for predicting no change"}}, "notes": ["with one cell, the barrier is that of the arrangement found, and another search could give a different one", "arsenic's chemical potential is against its layers as r²SCAN relaxed them, which lie much further apart than in grey arsenic", "every interface is clean and at 0 K; the search lets the outer 3 to 4 Å of each crystal mix, which for a reactive metal can take up most or all of the contact, as that may be only 11 Å thick", "the search is short and can miss the lowest arrangement, and the barriers have no image lowering or band bending", "the k-mesh is shifted to leave out the zone's centre, so states at a band's very edge aren't sampled; a negative barrier means that the Fermi level lies in the band, and its size is rough", "VASP supplied the band edges' small steps from the k-mesh to the true extrema, and the spin–orbit shift", "the two mixed elements' chemical potentials differ as the energies of formation of GaAs and GaSb do, or as nearly as the contact allows", "Ga₂AsSb is an ordered crystal, which stands for the alloy with equal parts", "a parent compound's calculated gap is 0.2 to 0.4 eV too narrow, so this crystal's is probably narrower than the real alloy's"], "caution": "Some of these results are doubtful; see the notes after them.", "electron_barrier_eV": 0.29, "hole_barrier_eV": 0.12, "hse06_band_gap_eV": 0.41, "interface_energy_J_per_m2": 0.0, "interface_energy_with_no_reservoir_J_per_m2": 0.71, "values_are": "means over the cells", "cells_without_a_result": 0, "barrier_standard_error_eV": 0.14, "barrier_standard_error_is": "from the 0.14 eV by which such a contact's cells usually scatter", "chemical_potentials_against_the_elements_eV": {"Ga": -0.2, "As": -0.63, "Sb": -0.2, "Zr": -0.99, "Si": -0.5}, "cells": [{"contact_face": "(010)", "contact_strains_percent": [1.8, 1.3], "area_angstrom2": 69.7, "formula": "As22Ga32Sb16Si30Zr20", "electron_barrier_eV": 0.29, "hole_barrier_eV": 0.12, "interface_energy_J_per_m2": 0.0, "k_mesh": [4, 4, 1], "largest_force_eV_per_angstrom": 0.026, "relaxation_settled": true, "thickest_mixed_layer_angstrom": 0.0, "contact_atoms": 50, "contact_atoms_over_3.6_angstrom_from_the_semiconductors": 24, "structure_from_the_learned_potential": {"lattice_angstrom": [[8.351, 0.0, 0.0], [0.0, 8.351, 0.0], [-1.668, -0.853, 38.26]], "species": ["Si", "Si", "Si", "Si", "Si", "Si", "Si", "Si", "Si", "Si", "Zr", "Zr", "Zr", "Zr", "Zr", "As", "As", "As", "As", "As", "Ga", "Ga", "Ga", "Ga", "Sb", "Sb", "Sb", "Sb", "Ga", "Ga", "Ga", "Ga", "As", "As", "As", "As", "Ga", "Ga", "Ga", "Ga", "Sb", "Sb", "Sb", "Sb", "Ga", "Ga", "Ga", "Ga", "As", "As", "As", "As", "Ga", "Ga", "Ga", "Ga", "Sb", "Sb", "Sb", "Sb", "Ga", "Ga", "Ga", "Ga", "As", "As", "As", "As", "Ga", "Ga", "Ga", "Ga", "Sb", "Sb", "Sb", "Sb", "Ga", "Ga", "Ga", "Ga", "As", "As", "As", "As", "As", "Zr", "Zr", "Zr", "Zr", "Zr", "Si", "Si", "Si", "Si", "Si", "Si", "Si", "Si", "Si", "Si", "Zr", "Zr", "Zr", "Zr", "Zr", "Si", "Si", "Si", "Si", "Si", "Si", "Si", "Si", "Si", "Si", "Zr", "Zr", "Zr", "Zr", "Zr"], "cartesian_positions_angstrom": [[6.267, 4.18, -16.838], [7.942, 0.832, -16.825], [4.594, 7.528, -16.824], [0.434, 3.365, -16.822], [3.751, 4.999, -16.822], [5.442, 1.665, -16.82], [2.093, 8.358, -16.816], [7.093, 6.699, -16.818], [2.937, 2.511, -16.812], [1.246, 5.849, -16.81], [7.133, 2.517, -14.723], [5.404, 5.843, -14.722], [3.779, 0.836, -14.693], [0.411, 7.525, -14.692], [2.096, 4.178, -14.634], [1.302, 1.664, -13.775], [2.885, 6.697, -13.776], [7.835, 5.022, -13.786], [4.704, 3.337, -13.783], [6.268, 8.359, -13.505], [5.922, 2.003, -11.915], [6.602, 6.351, -11.92], [1.891, 2.872, -11.7], [2.279, 5.48, -11.707], [4.41, 6.117, -10.307], [8.11, 2.246, -10.303], [3.946, 2.008, -10.224], [0.228, 6.354, -10.228], [4.146, 8.231, -8.705], [0.032, 0.13, -8.706], [4.25, 4.105, -8.645], [8.28, 4.26, -8.644], [6.265, 8.355, -7.331], [6.265, 4.18, -7.213], [2.088, 0.003, -7.283], [2.09, 4.179, -7.326], [6.261, 6.294, -5.902], [6.266, 2.067, -5.903], [2.081, 6.25, -5.919], [2.094, 2.108, -5.919], [8.351, 6.264, -4.326], [0.0, 2.088, -4.326], [4.176, 6.264, -4.326], [4.176, 2.088, -4.326], [0.0, 0.0, -2.748], [0.0, 4.176, -2.748], [4.176, 0.0, -2.748], [4.176, 4.176, -2.748], [6.264, 8.351, -1.374], [6.264, 4.176, -1.374], [2.088, 0.0, -1.374], [2.088, 4.176, -1.374], [6.264, 6.264, 0.0], [6.264, 2.088, 0.0], [2.088, 6.264, 0.0], [2.088, 2.088, 0.0], [8.351, 6.264, 1.579], [0.0, 2.088, 1.579], [4.176, 6.264, 1.579], [4.176, 2.088, 1.579], [0.0, 0.0, 3.158], [0.0, 4.176, 3.158], [4.176, 0.0, 3.158], [4.176, 4.176, 3.158], [6.264, 8.351, 4.531], [6.264, 4.176, 4.531], [2.088, 0.0, 4.531], [2.088, 4.176, 4.531], [6.389, 6.249, 5.935], [6.137, 2.101, 5.931], [2.165, 6.302, 5.902], [2.007, 2.05, 5.902], [4.271, 6.035, 7.474], [8.252, 2.317, 7.473], [4.031, 1.861, 7.547], [0.144, 6.485, 7.554], [3.404, 3.985, 8.954], [0.787, 4.357, 8.957], [8.272, 0.333, 9.157], [4.257, 8.017, 9.161], [6.266, 8.34, 10.747], [2.938, 6.773, 11.032], [1.252, 1.55, 11.027], [4.61, 3.37, 11.026], [7.925, 4.956, 11.026], [2.09, 4.163, 11.883], [5.434, 5.849, 11.94], [7.102, 2.479, 11.939], [3.756, 0.852, 11.968], [0.43, 7.473, 11.97], [3.76, 5.006, 14.056], [0.422, 3.314, 14.057], [7.929, 0.812, 14.064], [4.611, 7.514, 14.065], [6.269, 4.163, 14.062], [1.277, 5.821, 14.068], [2.911, 2.505, 14.068], [5.439, 1.66, 14.07], [7.095, 6.662, 14.07], [2.092, 8.336, 14.083], [6.27, 8.336, 16.214], [1.255, 1.656, 16.209], [7.942, 4.991, 16.202], [4.597, 3.331, 16.203], [2.933, 6.665, 16.209], [7.102, 2.491, 16.982], [2.093, 4.162, 16.984], [0.424, 7.498, 16.981], [5.436, 5.83, 16.983], [3.763, 0.824, 16.981], [5.435, 1.661, 18.524], [0.422, 3.329, 18.521], [7.106, 6.67, 18.522], [3.762, 4.999, 18.524], [2.093, 8.338, 18.52], [6.27, 4.168, 19.297], [1.253, 5.832, 19.304], [7.945, 0.825, 19.303], [4.6, 7.505, 19.292], [2.928, 2.49, 19.296]]}, "structure_relaxed_in_r2scan": {"lattice_angstrom": [[8.351, 0.0, 0.0], [0.0, 8.351, 0.0], [-1.668, -0.854, 38.299]], "species": ["Si", "Si", "Si", "Si", "Si", "Si", "Si", "Si", "Si", "Si", "Zr", "Zr", "Zr", "Zr", "Zr", "As", "As", "As", "As", "As", "Ga", "Ga", "Ga", "Ga", "Sb", "Sb", "Sb", "Sb", "Ga", "Ga", "Ga", "Ga", "As", "As", "As", "As", "Ga", "Ga", "Ga", "Ga", "Sb", "Sb", "Sb", "Sb", "Ga", "Ga", "Ga", "Ga", "As", "As", "As", "As", "Ga", "Ga", "Ga", "Ga", "Sb", "Sb", "Sb", "Sb", "Ga", "Ga", "Ga", "Ga", "As", "As", "As", "As", "Ga", "Ga", "Ga", "Ga", "Sb", "Sb", "Sb", "Sb", "Ga", "Ga", "Ga", "Ga", "As", "As", "As", "As", "As", "Zr", "Zr", "Zr", "Zr", "Zr", "Si", "Si", "Si", "Si", "Si", "Si", "Si", "Si", "Si", "Si", "Zr", "Zr", "Zr", "Zr", "Zr", "Si", "Si", "Si", "Si", "Si", "Si", "Si", "Si", "Si", "Si", "Zr", "Zr", "Zr", "Zr", "Zr"], "cartesian_positions_angstrom": [[6.267, 4.179, -16.853], [7.94, 0.833, -16.837], [4.594, 7.525, -16.837], [0.434, 3.358, -16.832], [3.748, 5.0, -16.831], [5.445, 1.66, -16.831], [2.091, 8.354, -16.834], [7.089, 6.699, -16.83], [2.931, 2.504, -16.826], [1.251, 5.853, -16.826], [7.134, 2.542, -14.745], [5.401, 5.816, -14.745], [3.761, 0.817, -14.701], [0.421, 7.541, -14.7], [2.091, 4.179, -14.653], [1.313, 1.681, -13.776], [2.869, 6.677, -13.776], [7.822, 5.058, -13.78], [4.713, 3.299, -13.781], [6.266, 8.354, -13.476], [5.922, 1.994, -11.889], [6.606, 6.364, -11.888], [1.887, 2.878, -11.711], [2.288, 5.474, -11.714], [4.414, 6.108, -10.302], [8.112, 2.249, -10.3], [3.931, 1.992, -10.227], [0.246, 6.363, -10.227], [4.137, 8.227, -8.704], [0.039, 0.128, -8.704], [4.268, 4.086, -8.644], [8.26, 4.271, -8.643], [6.263, 8.353, -7.346], [6.264, 4.178, -7.195], [2.088, 0.002, -7.272], [2.088, 4.178, -7.341], [6.26, 6.301, -5.9], [6.267, 2.055, -5.9], [2.078, 6.242, -5.919], [2.097, 2.113, -5.919], [8.351, 6.264, -4.326], [0.0, 2.088, -4.326], [4.176, 6.264, -4.326], [4.176, 2.088, -4.326], [0.0, 0.0, -2.748], [0.0, 4.176, -2.748], [4.176, 0.0, -2.748], [4.176, 4.176, -2.748], [6.264, 8.351, -1.374], [6.264, 4.176, -1.374], [2.088, 0.0, -1.374], [2.088, 4.176, -1.374], [6.264, 6.264, 0.0], [6.264, 2.088, 0.0], [2.088, 6.264, 0.0], [2.088, 2.088, 0.0], [8.351, 6.264, 1.579], [0.0, 2.088, 1.579], [4.176, 6.264, 1.579], [4.176, 2.088, 1.579], [0.0, 0.0, 3.158], [0.0, 4.176, 3.158], [4.176, 0.0, 3.158], [4.176, 4.176, 3.158], [6.264, 8.351, 4.531], [6.264, 4.176, 4.531], [2.088, 0.0, 4.531], [2.088, 4.176, 4.531], [6.387, 6.248, 5.934], [6.142, 2.102, 5.933], [2.179, 6.31, 5.903], [1.997, 2.04, 5.903], [4.281, 6.011, 7.475], [8.247, 2.333, 7.476], [4.027, 1.854, 7.545], [0.151, 6.487, 7.547], [3.396, 3.973, 8.965], [0.789, 4.367, 8.965], [8.262, 0.334, 9.13], [4.267, 8.008, 9.132], [6.266, 8.338, 10.72], [2.969, 6.782, 11.024], [1.213, 1.541, 11.024], [4.591, 3.384, 11.026], [7.946, 4.94, 11.03], [2.093, 4.161, 11.9], [5.452, 5.833, 11.945], [7.083, 2.49, 11.944], [3.733, 0.851, 11.989], [0.454, 7.472, 11.99], [3.769, 5.002, 14.07], [0.416, 3.32, 14.07], [7.924, 0.807, 14.074], [4.613, 7.515, 14.074], [6.268, 4.162, 14.074], [1.275, 5.819, 14.074], [2.911, 2.502, 14.074], [5.44, 1.657, 14.082], [7.096, 6.664, 14.082], [2.093, 8.336, 14.096], [6.268, 8.336, 16.234], [1.255, 1.664, 16.221], [7.94, 4.991, 16.221], [4.596, 3.328, 16.225], [2.932, 6.659, 16.222], [7.101, 2.492, 16.997], [2.093, 4.162, 17.001], [0.425, 7.5, 16.995], [5.437, 5.828, 17.0], [3.76, 0.821, 16.994], [5.431, 1.657, 18.541], [0.421, 3.326, 18.538], [7.108, 6.666, 18.541], [3.765, 4.994, 18.544], [2.092, 8.335, 18.538], [6.276, 4.162, 19.32], [1.256, 5.829, 19.317], [7.942, 0.824, 19.315], [4.599, 7.5, 19.307], [2.92, 2.487, 19.319]]}}], "notes_on_the_results": {"notes": ["in cell 1 the two interfaces together are rich in the semiconductor's anions, as the search could choose among a face's endings and add atoms; a real contact with fewer to draw on could have another barrier", "the search could add or remove atoms at the chemical potentials given, as if from a reservoir, and the interface energy includes what that gained; had the two crystals been their only source, with pure elements left over or the alloy's proportions shifted, the same cells would give 0.71 J/m², or less if those elements reacted in turn", "along (001) this ordered alloy is a stack of pure planes, and the search tried only three of each face's four endings, so which parent compound's layer meets the contact, and a surplus of up to a plane, may come from that limit or from only a slight preference"]}, "run_times": ["structure search with the learned potential PET-MAD (120 atoms): 547 s on 16 vCPUs (Intel Xeon).", "r²SCAN relaxation in our DFT code (120 atoms): 228 s on 16 vCPUs (Intel Xeon).", "r²SCAN single point in our DFT code (120 atoms): 717 s on 16 vCPUs (AMD EPYC)."]}